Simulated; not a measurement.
{"molecule": "TiCl3(NH2)", "what": "The cross section and rate for the ionisation of amidotrichlorotitanium by electrons, with its polarisability, in the gas", "formula": "H2Cl3NTi", "ligands": {"NH2": "amido"}, "about": "Each species is calculated as one molecule in vacuum, in its lowest form found. Molecules are chosen to fill series, and some have never been made.", "series": ["The ions of MCl3(NH2), in the gas", "The ions of TiCl3X, in the gas", "The ions of TiClₙ(NH2), in the gas", "The ions of TiCl₄₋ₙ(NH2)ₙ, in the gas"], "method": {"structure": "The lowest form found of the neutral, a singlet, from starts that the learned potential OrbMol-v2 proposed. It was relaxed in ωB97X-D3(BJ), in PySCF.", "cross_section": "The binary-encounter-Bethe (BEB) model of Kim and Rudd (Phys. Rev. A 50, 3954), a formula with no fitted constant, on the binding and kinetic energies of Hartree–Fock orbitals from PySCF 2.15.1. Those are in def2-TZVP. The level with the largest share (93%) of the orbital that ωB97X-D3(BJ)'s ion lacks is moved to ωB97M-V's vertical ionisation energy, as is any that lies above that, and the others keep Hartree–Fock's energies, which are often too deep. The rates depend strongly on those levels, so they're rougher than the peak. It's the total over all the ions that a collision gives, but leaves out excitation followed by autoionisation. Orbitals of like energies are listed together. Atoms beyond Ne have that basis uncontracted, and SBKJC core potentials, after Huo and Kim (Chem. Phys. Lett. 319, 576). Ionisation from those cores is left out.", "on_G₀W₀'s_levels": "The same sum, on ωB97X-D3(BJ)'s orbitals in that basis, with their binding energies from PySCF's G₀W₀ (density-fitted, by analytic continuation), and with no level moved. Each estimates a band of the photoelectron spectrum, without spin–orbit coupling, though beyond about 20 eV a real band often breaks up into satellites. Levels that DFT puts deeper than 40 eV only keep DFT's energies, and are marked so. A level's make-up is Löwdin's, in the free atoms' orbitals.", "dipole_and_polarisability": "ωB97M-V without its VV10 term, in PySCF, with all electrons in x2c-TZVPPall and diffuse functions. The polarisability is the electronic part alone, from the dipole in small static fields."}, "checks_against_measurements": ["On 1 measured peak cross section of a transition metal's compound, BEB on Hartree–Fock's levels is off by 0.30 Å² (2.0%), but that is too few to judge. BEB on G₀W₀'s levels is off by 9.7%.", "The rates, and the cross sections away from the peak, aren't checked.", "On 23 measured first photoelectron bands of transition metals' compounds (mostly closed shells), G₀W₀ is off by a mean of 0.25 eV (2.6%) and at most 0.7 eV, which passes the limit of 5% that was set beforehand. Their deeper levels aren't checked.", "On 16 measured polarisabilities (of hydrides, halides, three metallocenes and OsO4), ωB97M-V is off by a mean of 0.31 Å³ (3.6%), which passes the limit of 6% that was set beforehand, as do its trends. It had no case like this one, so this counts as unchecked."], "vertical_ionisation_energy_eV": {"ωB97M-V": 10.54, "PBE0-D3(BJ)": 10.27, "r²SCAN-D4": 10.07, "B2GP-PLYP-D3(BJ)": 10.44, "CCSD(T)": 10.52}, "Hartree–Fock_orbitals_[binding_eV,kinetic_eV,electrons]": [[11.8, 35.5, 2, "moved to the ionisation energy"], [12.4, 24.1, 2], [13.0, 23.7, 2], [13.3, 26.7, 2], [13.6, 23.1, 4], [13.8, 25.5, 2], [14.4, 32.2, 4], [14.8, 26.9, 2], [16.4, 49.6, 2], [19.0, 35.5, 2], [29.5, 16.3, 6], [31.3, 51.2, 2], [54.4, 66.4, 6], [84.9, 37.7, 2], [424.0, 601.8, 2]], "BEB_cross_section_Å²": {"12 eV": 0.161, "15 eV": 1.39, "20 eV": 4.9, "30 eV": 9.58, "50 eV": 13.4, "70 eV": 14.3, "100 eV": 13.9, "200 eV": 11.1, "500 eV": 6.49, "1000 eV": 3.94}, "its_peak": {"eV": 74, "Å²": 14.3}, "BEB_rate_coefficient_for_Maxwellian_electrons_m³_per_s": {"kT = 2 eV": {"value": 2e-16, "with_the_methods'_highest_and_lowest_ionisation_energies": [2e-16, 2.3e-16]}, "kT = 3 eV": {"value": 2.1e-15, "with_the_methods'_highest_and_lowest_ionisation_energies": [2.1e-15, 2.2e-15]}, "kT = 5 eV": {"value": 1.6e-14, "with_the_methods'_highest_and_lowest_ionisation_energies": [1.6e-14, 1.7e-14]}, "kT = 10 eV": {"value": 9.4e-14, "with_the_methods'_highest_and_lowest_ionisation_energies": [9.4e-14, 9.6e-14]}}, "on_G₀W₀'s_levels": {"G₀W₀_levels_[binding_eV,kinetic_eV,electrons,make-up]": [[10.8, 37.0, 2, "51% N 2p, 45% Cl 3p"], [11.5, 24.5, 2, "100% Cl 3p"], [12.1, 24.3, 2, "95% Cl 3p"], [12.2, 27.5, 2, "72% Cl 3p, 21% N 2p"], [12.6, 24.2, 4, "88% Cl 3p"], [12.7, 28.5, 2, "73% Cl 3p"], [13.1, 35.5, 4, "78% Cl 3p"], [13.5, 28.5, 2, "84% Cl 3p"], [14.5, 53.1, 2, "67% N 2p"], [17.6, 36.5, 2, "64% N 2p, 30% H 1s"], [24.6, 16.6, 6, "90% Cl 3s"], [27.1, 51.8, 2, "61% N 2s, 28% H 1s"], [46.5, 65.2, 6, "98% Ti 3p", "DFT's"], [71.8, 37.1, 2, "97% Ti 3s", "DFT's"], [392.8, 601.4, 2, "100% N 1s", "DFT's"]], "BEB_cross_section_Å²": {"12 eV": 0.176, "15 eV": 2.33, "20 eV": 6.33, "30 eV": 11.5, "50 eV": 15.6, "70 eV": 16.4, "100 eV": 15.8, "200 eV": 12.5, "500 eV": 7.25, "1000 eV": 4.38}, "its_peak": {"eV": 72, "Å²": 16.4}, "BEB_rate_coefficient_for_Maxwellian_electrons_m³_per_s": {"kT = 2 eV": 3e-16, "kT = 3 eV": 2.9e-15, "kT = 5 eV": 2.1e-14, "kT = 10 eV": 1.1e-13}, "agreement": "Its first level, at 10.78 eV, is 2% above ωB97M-V's vertical ionisation energy. Its peak is 15% above that on Hartree–Fock's levels, and its rate at kT = 3 eV is 40% above theirs."}, "in_ωB97M-V": {"dipole_moment_D": 2.96, "mean_polarisability_Å³": 13.3}, "atoms_in_ωB97X-D3(BJ)_Å": "Ti 0.000 0.000 0.000; Cl -2.003 0.834 0.187; Cl 1.256 0.295 1.754; Cl 0.981 0.848 -1.763; N -0.188 -1.809 -0.227; H -0.986 -2.244 -0.672; H 0.509 -2.489 0.049", "run_times": ["ωB97X-D3(BJ) relaxations of a neutral species, with its vibrations, and its single points in four functionals and with spin–orbit coupling, and its ions at that structure, its Hartree–Fock orbitals and its dipole in small fields, in PySCF (7 atoms): 718 s on 4 vCPUs (AMD EPYC).", "ωB97X-D3(BJ) single points of a neutral and its cation, with the neutral's Hartree–Fock orbitals and G0W0 levels, in PySCF (7 atoms): 115 s on 4 vCPUs (Intel Xeon)."]}